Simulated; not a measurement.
{"formula": "Pd3InAl", "space_group": "P2_1/m", "property": "orbital make-up of the electronic states", "method": {"name": "r²SCAN, with Löwdin's projections of the states", "program": "our DFT code", "known_error": "In our tests on 61 crystals, our DFT code and VASP agreed within 0.05 eV on a centre and 1 point on a share nine times in ten, but another choice of orbitals often changes a share by 10 to 60% of itself, and typically moves a centre by 0.1 eV, or by 0.3 for an early metal's d and 0.7 for a metal's p."}, "notes": ["Our DFT code projects the states on free atoms' orbitals, made orthogonal by Löwdin's method, and our own script averages over energy, so counts and shares are approximate.", "A shell's centre is the mean energy of the middle 80% of its filled states, over all its element's atoms, and its marks are the means around their 10% and 90% points. Its count includes its share of the bonds, so a formally empty shell has one too.", "Energies are from the Fermi level, and states are counted down to −12 eV, or −17 for In 5s, In 5p and Al 3p. A shell may have gaps between its marks, so its centre is a mean and needn't be a level. Weight in a distant band can pull a mark far out, and the centre too.", "Densities of states are of both spins, and are converged to about 5%, except beside narrow peaks and in dips. Those at the Fermi level are averaged over about 0.1 eV, so beside a steep edge they take in its tail.", "The rest of the states lies in shells that aren't named, such as most elements' outer s, or in no orbital, as between the atoms. Most metals' empty p shells aren't projected on, so their neighbours' counts and shares take in part of that weight.", "These states are calculated without spin–orbit coupling, which would split In 5p."], "structure": {"cell": {"a": 4.257, "b": 5.542, "c": 7.013, "beta": 97.28}, "sites": [["Pd", "2e", 0.2323, 0.25, 0.4224], ["Pd", "4f", 0.3072, 0.5081, 0.8052], ["In", "2e", 0.7757, 0.25, 0.6507], ["Al", "2e", 0.1633, 0.25, 0.0699]], "relaxed_in": "r²SCAN", "starting_structure": "a calculated one from the Alexandria database"}, "values": {"filled_shells": {"Pd 4d": {"electrons_per_atom": 9.4, "centre_eV": -3.21, "lower_mark_eV": -4.9, "upper_mark_eV": -1.7}, "In 5s": {"electrons_per_atom": 1.1, "centre_eV": -5.96, "lower_mark_eV": -8.2, "upper_mark_eV": -1.2}, "In 5p": {"electrons_per_atom": 1.9, "centre_eV": -3.54, "lower_mark_eV": -6.6, "upper_mark_eV": -0.6}, "Al 3p": {"electrons_per_atom": 1.9, "centre_eV": -3.73, "lower_mark_eV": -7.0, "upper_mark_eV": -0.6}}, "states_at_the_fermi_level_per_eV_per_atom": 0.3, "mean_states_per_eV_per_atom_in_ranges_from_the_fermi_level": {"−1.5 to 0 eV": 0.41, "−0.3 to 0 eV": 0.32, "0 to 0.3 eV": 0.3, "0 to 1.5 eV": 0.31}, "shares_at_the_fermi_level_percent": {"Pd 4d": 34, "Al 3p": 24, "In 5p": 22, "In 5s": 6, "the rest": 14}, "states_at_the_fermi_level_per_eV_per_atom_of_its_element": {"Pd 4d": 0.17, "In 5s": 0.088, "In 5p": 0.34, "Al 3p": 0.36}}, "ground_state": {"method": "r²SCAN", "program": "our DFT code", "energy_above_hull_meV_per_atom": 102, "magnetic_order": "none"}, "notes_on_the_results": {"notes": ["Within 1.5 eV of the Fermi level the density of states, per eV and atom and averaged over about 0.1 eV, is highest (0.74) at the lower end of that range. Within 1.5 eV of the Fermi level it is lowest (0.23) at the upper end of that range."]}, "run_times": {"this_property": ["Our DFT code, r²SCAN single point with density of states (10 atoms, 315 k-points, 1,920-point k-mesh for the density of states): 67 s on 16 vCPUs (Intel Xeon)."]}}